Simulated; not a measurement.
{"formula": "Cs3K2CuSb2", "space_group": "R-3m", "property": "refractive index and optical absorption", "method": {"name": "r²SCAN+rVV10 by independent particles, moved to HSE06's gap, without excitons, local fields, phonons or spin–orbit coupling", "program": "dft", "known_error": "In our tests on 54 crystals with direct gaps over 1.2 eV, it missed the refractive index measured below the gap by 3% on average, while Abbe numbers were about a quarter too high, and absorption near the edge was often only half the measured."}, "notes": ["The onsets share the error of HSE06's gap. In our tests on 80 compounds of Cu or Ag, HSE06 missed the measured gap by 0.35 eV on average, and was usually too narrow.", "Coordinates of k are in the reciprocal axes of the conventional cell.", "The remaining notes are on the crystal's structure and ground state.", "The gap in r²SCAN+rVV10 is typically 20 to 30% too narrow, by our tests.", "With spin–orbit coupling a gap in r²SCAN+rVV10 is usually too narrow, so it needn't be nearer the real one than the gap without."], "caution": "Some of these results are doubtful; see the notes after them.", "values": {"refractive_index_at_long_wavelengths": 2.5, "electronic_permittivity": 6.25, "refractive_index_at_589_nm": 3.09, "refractive_index_at_589_nm_by_polarisation": {"across c": 2.89, "along c": 3.46}, "birefringence_at_long_wavelengths": 0.258, "birefringence_at_589_nm": 0.576, "abbe_number": null, "onset_of_direct_absorption_at_1_per_μm_eV": 2.15, "onset_above_band_gap_eV": 0.27, "onset_of_direct_absorption_at_10_per_μm_eV": 2.54, "direct_absorption_at_589_nm_per_μm": 0, "efficiency_of_an_ideal_solar_cell_0.5_μm_thick_by_direct_absorption_percent": 16.3}, "structure": {"cell": {"a": 6.176, "c": 28.264}, "sites": [["Cs", "3a", 0, 0, 0], ["Cs", "6c", 0, 0, 0.142], ["K", "6c", 0, 0, 0.2854], ["Cu", "3b", 0, 0, 0.5], ["Sb", "6c", 0, 0, 0.4118]], "relaxed_in": "r²SCAN+rVV10", "starting_structure": "a calculated one from the Open Quantum Materials Database"}, "ground_state": {"method": "r²SCAN+rVV10", "program": "dft", "energy_above_hull_meV_per_atom": 0, "magnetic_order": "none"}, "notes_on_the_results": {"notes": ["Every transition is moved up by 0.43 eV, which makes the least direct gap 2.15 eV, as in HSE06. The band gap in HSE06 is 1.88 eV, and without phonons nothing is absorbed between the two.", "The transition across r²SCAN+rVV10's least direct gap, at the zone-boundary point k = (0, 0, 1.5), is allowed: its Kane energy 2|p|²/m is 1.40 eV, as a mean over polarisations (0.82 across c and 2.6 along c). Several states lie at each end, and the Kane energy is summed over those at one end.", "The polarisations' onsets lie close together: their spread, from where one reaches 1 per μm to where all do, is 0.01 eV.", "Up to 9 eV, the mean ε₂, smoothed by 0.1 eV, has peaks of 9.8 at 3.0 eV, 9.9 at 3.5 eV and 8.8 at 4.4 eV.", "The mean index rises by 0.7763 from 656 to 486 nm, for an Abbe number of 2.7, which doesn't count, since the crystal absorbs at or near those wavelengths.", "Sunlight (AM1.5G) offers 17.5 mA/cm² above the band gap of 1.88 eV, of which a film 500 nm thick on a mirror, with no reflection at its front, absorbs 11.3 by direct transitions. With only the radiative loss of a perfect absorber with that gap, a film's efficiency would be 16.3%.", "Spin–orbit coupling, which is left out, narrows the least direct gap by 0.17 eV, and may move the onsets by as much. The absorption at 589 nm could then be much stronger."]}, "run_times": {"this_property": ["HSE06 single point with band energies (8 atoms, 32 k-points, bands at 2 k-points): 16 s on 16 vCPUs (AMD EPYC).", "r²SCAN+rVV10 single point with independent-particle optics (8 atoms, 64 k-points, 100 bands, k·p interpolation between the k-points): 41 s on 4 vCPUs (Intel Xeon).", "r²SCAN+rVV10 single point with independent-particle optics (8 atoms, 64 k-points, 1 k-point for the optics, 18 empty bands): 33 s on 4 vCPUs (Intel Xeon).", "Together these used 9.2 vCPU-minutes."]}}